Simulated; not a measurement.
{"formula": "Cu2CdSiSe3S", "space_group": "Cm", "property": "dielectric response", "method": {"name": "r²SCAN perturbation theory, at 0 K", "program": "dft"}, "notes": ["In our tests on crystals that have gaps under 1.5 eV and no Pb or Bi, the electronic permittivity was up to 40% off.", "Our six compounds of Cu had electronic permittivities 15 to 38% too high.", "The indices and the reflectance, at normal incidence, hold well below the gap and above the vibrations, and the polarisability is by Clausius and Mossotti's relation. A single permittivity is a mean over directions, and the single index and the reflectance follow from the mean electronic permittivity. The principal indices are listed lowest first, and the birefringence is their spread.", "Tensors have x along a and y in the plane of a and b, and a Born tensor is that of the atom at its site's listed position, with a row for each direction of the field. An element's sites are numbered in the structure's order.", "The listed frequencies are harmonic, at Γ and transverse, with each degenerate set given once. Stability away from Γ wasn't calculated.", "The static permittivity is for a cell that keeps its shape, so it leaves out any part from a piezoelectric strain.", "The remaining notes are on the crystal's structure and ground state.", "r²SCAN puts Cu's and Ag's filled d levels too high, so such a compound's gap is typically 0.6 to 1.1 eV too narrow, and can close."], "caution": "Some of these results are doubtful; see the notes after them.", "values": {"static_permittivity": 10.7, "electronic_permittivity": 7.99, "ionic_permittivity": 2.75, "refractive_index": 2.83, "principal_refractive_indices": [2.783, 2.846, 2.849], "birefringence": 0.066, "reflectance_below_the_gap": 0.228, "electronic_polarisability_Å3_per_formula_unit": 28.7, "static_permittivity_tensor": [[10.9, 0, 0.1], [0, 11.2, 0], [0.1, 0, 10.1]], "electronic_permittivity_tensor": [[7.78, 0, 0.11], [0, 8.1, 0], [0.11, 0, 8.09]], "born_charges_e": [{"site": "Cu", "mean": 0.87, "tensor": [[0.94, -0.18, 0.04], [0.12, 0.84, 0.1], [0.04, 0.15, 0.84]]}, {"site": "Cd", "mean": 2.39, "tensor": [[2.65, 0, -0.05], [0, 2.66, 0], [0.01, 0, 1.85]]}, {"site": "Si", "mean": 2.76, "tensor": [[2.7, 0, 0], [0, 2.65, 0], [-0.03, 0, 2.92]]}, {"site": "Se1", "mean": -1.69, "tensor": [[-2.4, 0, -0.29], [0, -1.1, 0], [-0.31, 0, -1.55]]}, {"site": "Se2", "mean": -1.66, "tensor": [[-1.02, -0.04, -0.04], [0, -2.39, -0.27], [-0.05, -0.28, -1.56]]}, {"site": "S", "mean": -1.89, "tensor": [[-2.78, 0, 0.35], [0, -1.12, 0], [0.35, 0, -1.77]]}], "infrared_active_frequencies_cm-1": [50, 50, 69, 78, 102, 105, 137, 150, 158, 177, 181, 186, 191, 192, 202, 263, 268, 284, 383, 398, 461], "permittivity_that_each_adds": [0.19, 0.14, 0.04, 0.07, 0.01, 0.07, 0.29, 0.37, 0.47, 0.0, 0.02, 0.14, 0.02, 0.02, 0.05, 0.01, 0.11, 0.03, 0.23, 0.25, 0.23], "other_optical_frequencies_cm-1": [], "highest_polar_longitudinal_frequency_cm-1": 481}, "structure": {"cell": {"a": 7.996, "b": 8.022, "c": 6.658, "beta": 126.3}, "sites": [["Cu", "4b", 0, 0.2357, 0], ["Cd", "2a", 0.4883, 0, 0.4791], ["Si", "2a", 0.9994, 0, 0.4806], ["Se", "2a", 0.6423, 0, 0.2172], ["Se", "4b", 0.1274, 0.2235, 0.7484], ["S", "2a", 0.0897, 0, 0.2321]], "relaxed_in": "r²SCAN", "starting_structure": "a calculated one from the Open Quantum Materials Database"}, "ground_state": {"method": "r²SCAN", "program": "dft", "energy_above_hull_meV_per_atom": 7, "magnetic_order": "none"}, "notes_on_the_results": {"notes": ["The k-mesh may be coarse for the vibrations. It wasn't refined further, since a small error in their forces would change the static permittivity by under 4%.", "The least direct gap is only 0.92 eV in r²SCAN, whose gaps are usually too narrow, so the electronic permittivity and the figures that follow from it may be too large. In our tests r²SCAN's ε∞ was 7% above measurement in GaAs, but 29% in Cu₂O, whose band edge has d states.", "Of the 2.75 that the ions add to the mean permittivity, 0.47 comes from the vibration at 158 cm⁻¹ (kinetic energy 35% Se, 34% Cu and 24% Cd), 0.37 from that at 150 cm⁻¹ (37% Cu, 34% Se and 25% Cd) and 0.29 from that at 137 cm⁻¹ (65% Cu and 30% Se). The lowest vibration that adds 0.1 or more is at 50 cm⁻¹ (35% Cd, 33% Cu and 28% Se), and adds 0.19. The polar vibrations' mean frequency, weighted by what each adds and taken over inverse squares, is 111 cm⁻¹.", "The lowest optical vibration's kinetic energy is 35% Cd, 33% Cu and 28% Se, and the highest one's 62% Si and 37% S."], "on_the_method": {"known_error": "In our tests against measurements, in r²SCAN, electronic permittivities over 5, in transition metals' compounds, were typically 16% too high (12 crystals), and static ones under 20 in those compounds were 13% off (10, mostly measured at room temperature)."}}, "run_times": {"this_property": ["r²SCAN DFPT Γ-point phonons, permittivity and Born charges with their ground state (8 atoms, 128 k-points, 432-point k-mesh for the density and further k-points of its own for the field's response): 2.2 min on 16 vCPUs (AMD EPYC)."]}}